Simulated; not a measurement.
{"formula": "Ag4Au3Zn", "space_group": "C2/m", "property": "Mössbauer parameters", "of": {"nucleus": "197Au"}, "method": {"name": "r²SCAN", "program": "dft", "known_error": "Those of linear gold(I) were 11 to 38% too small, and those of square-planar gold(III) up to 1.9 mm/s off, most of all where the measured one is near zero."}, "notes": ["Spin–orbit coupling is left out, which can move the gradients at and beside Au. In our tests it moved some heavy elements' by next to nothing, and Bi's in Bi₂Se₃ by over half."], "values": {"sites": {"Au1": {"isomer_shift_mm_per_s": null, "quadrupole_splitting_mm_per_s": 0.75, "Vzz_1e21_V_per_m2": 7.08, "asymmetry": 0.1, "Vzz_axis": "at 33° to its shortest bond (to Zn)"}, "Au2": {"isomer_shift_mm_per_s": null, "quadrupole_splitting_mm_per_s": 0.99, "Vzz_1e21_V_per_m2": 9.3, "asymmetry": 0.18, "Vzz_axis": "at 90° to its shortest bond (to Au)"}}}, "structure": {"cell": {"a": 19.435, "b": 2.928, "c": 4.92, "beta": 104.07}, "sites": [["Ag", "4i", 0.1202, 0, 0.4714], ["Ag", "4i", 0.3753, 0, 0.0288], ["Au", "2a", 0, 0, 0], ["Au", "4i", 0.2509, 0, 0.253], ["Zn", "2d", 0, 0.5, 0.5]], "relaxed_in": "r²SCAN", "starting_structure": "a calculated one from the Alexandria database"}, "ground_state": {"method": "r²SCAN", "program": "dft", "energy_above_hull_meV_per_atom": 47, "magnetic_order": "none"}, "notes_on_the_results": {"notes": ["The parameters are for atoms at rest. Velocities are for the γ ray of 77.3 keV. The splitting has the sign of eQVzz, for the ground level's tabulated quadrupole moment Q of +547 mb (Stone, IAEA, INDC(NDS)-0833, 2021). A site's number counts its element's sites in the structure's order.", "At Au1 the isomer shift comes out as +1.05 mm/s.", "At Au2 the isomer shift comes out as +0.22 mm/s.", "By Löwdin's projections in the DFT code, Au1's d orbitals hold 9.79 electrons, and dxy + dx²−y² − (dxz + dyz)/2 − dz² is 0.00, with z along the axis of Vzz; Au2's d orbitals hold 9.78 electrons, and dxy + dx²−y² − (dxz + dyz)/2 − dz² is −0.01, with z along the axis of Vzz. These counts move charge from anions to cations, so they compare only between sites with like neighbours, and to about 0.03 electron. A positive imbalance makes Vzz more positive, but uneven p orbitals, which aren't counted, often outweigh it.", "The isomer shift is against a source in Pt, from the density at the nucleus by a straight line that is fitted to the measured shifts of 12 sites. It misses those by nearly a fifth of their range, so the shift isn't given as a value."]}, "run_times": {"this_property": ["r²SCAN single point with electric field gradients (8 atoms, 3,240 k-points): 81 s on 16 vCPUs (Intel Xeon).", "r²SCAN single point with electric field gradients on a coarser k-mesh as a check (8 atoms, 1,620 k-points): 74 s on 4 vCPUs (Intel Xeon).", "r²SCAN single point (8 atoms, 720 k-points): 19 s on 16 vCPUs (AMD EPYC).", "Together these used 32 vCPU-minutes."]}}